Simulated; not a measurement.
{"formula": "KAu(SO4)2", "space_group": "P-1", "property": "band gap", "method": {"name": "HSE06, without phonons or spin–orbit coupling, but for the values that name the coupling", "program": "dft", "known_error": "In our one test on a compound with trivalent Cu, Ag or Au, the mixed-valent AgO, HSE06's gap was a few tenths of an eV narrower than the measured one, though it often overstates other metals' gaps between d levels."}, "notes": ["If this gap lies between the filled and the empty d levels of Au, excitations within that shell can absorb light far below it.", "HSE06's band edges were sought on its k-mesh, at points where the ground state's bands lie at or near their edges, and where its own levels pointed to a narrower gap. So a place that symmetry doesn't fix is usually taken from those bands, and is only rough.", "The change that spin–orbit coupling makes to the gap is from HSE06 made self-consistent with it.", "Coordinates of k are in the reciprocal axes of the conventional cell."], "values": {"band_gap_eV": 3.42, "gap_type": "indirect", "valence_top_at": "zone-boundary point k = (0.5, 0.5, 0.5)", "conduction_bottom_at": "near k = (0.16, 0.18, −0.09)", "least_direct_gap_eV": 3.6, "least_direct_gap_at": "zone-boundary point k = (0.5, 0.5, 0.5)", "band_gap_with_spin_orbit_eV": 3.5, "least_direct_gap_with_spin_orbit_eV": 3.67}, "structure": {"cell": {"a": 4.231, "b": 4.965, "c": 8.906, "alpha": 71.91, "beta": 83.64, "gamma": 72.08}, "sites": [["K", "1a", 0, 0, 0], ["Au", "1b", 0, 0, 0.5], ["S", "2i", 0.4373, 0.3551, 0.2609], ["O", "2i", 0.2108, 0.3268, 0.4084], ["O", "2i", 0.247, 0.9098, 0.697], ["O", "2i", 0.3011, 0.3192, 0.1293], ["O", "2i", 0.5046, 0.6331, 0.2357]], "relaxed_in": "r²SCAN", "starting_structure": "a calculated one from the Alexandria database"}, "ground_state": {"method": "r²SCAN", "program": "dft", "energy_above_hull_meV_per_atom": 0, "band_gap_eV": 2.2, "band_gap_with_spin_orbit_eV": 2.25, "magnetic_order": "none"}, "notes_on_the_results": {"notes": ["In hindsight, the test on AgO probably shows no error of HSE06's."]}, "run_times": {"this_property": ["HSE06 single point with band energies, 2 runs (12 atoms): 14 s (24 k-points, bands at 2 k-points) and 26 s (72 k-points, bands at 7 k-points) on 16 vCPUs (Intel Xeon).", "HSE06+SOC single point with band energies (12 atoms, 24 k-points, bands at 2 k-points): 70 s on 16 vCPUs (Intel Xeon).", "Together these used 29 vCPU-minutes."]}}